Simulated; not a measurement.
{"fragment": "CHCHC", "formula": "C3H2", "face": "TiN(100)", "about": "Part of a network of reactions for the thermal atomic layer deposition of TiN on itself. The slab was cut from the crystal at rev-vdW-DF2's lattice (a = 4.230 Å), and is 6.4 Å thick, with its lowest 50% of atoms held and N and Ti outermost. In rev-vdW-DF2 it had the lowest surface energy of 6 endings with the film's own formula, of 6 low-index faces that aren't polar, each in its smallest cell. In rev-vdW-DF2's tests of this slab with Cl, CO and an adatom, a finer k-mesh than the energies' moved an energy of adsorption by up to 0.03 eV (1.4%), a wider cell (where the site was the same) by 0.010 eV (0.5%), and more held layers by 0.12 eV (6.2%), where the percentages are of those energies' mean size. Its low work function can bring the program's warning of density in the vacuum, but 7.5 Å more vacuum moved the energies of NH₃, NH₂ and Br by under 0.001 eV (0.1% of their binding). Vibrations are taken on a rigid slab, so by the reduced mass the stretch of a bond to one of its N, other than H's, can be a quarter or more too low.", "method": "Plane-wave PAW DFT. rev-vdW-DF2 made the structures and vibrations, from starts that learned potentials proposed, and r²SCAN+rVV10, optB88-vdW and RPBE are single points on those structures. optB88-vdW is close kin to rev-vdW-DF2, so their agreement shows little, and RPBE has no dispersion, so it binds large fragments too weakly. A star marks what is adsorbed. Each fragment is alone in its cell on a clean face, where a film that grows is crowded and rough. Energies are electronic, with no zero-point energy unless they say so. The slab is Ti48N48, with its lowest 48 atoms held, in a cell of 1.07 nm² by 22.5 Å, with a dipole correction. Its k-mesh is 2×2 shifted for structures and 3×3 for energies, which are extrapolated from a Gaussian smearing of 0.2 eV. Each energy had a search for lower electronic states. rev-vdW-DF2's also tested for a magnet, and the other methods have spin only where it found one. Free molecules and solids were relaxed in rev-vdW-DF2 too, in cells and meshes of their own, and each method has one cutoff for them and the slab. Atoms count as bonded within 1.22 times the sum of their covalent radii plus 0.1 Å, and hollows of different stacking aren't told apart. Wavenumbers are with the slab held still, so by the reduced mass the stretch of a bond to one of its atoms is too low, by up to about half where that atom is much the lighter.", "search": "The learned potential PET-MAD relaxed 112 starts, which were made by docking it at random sites. It then tried 64 changes to the lowest. Another learned potential relaxed 144 more starts. DFT relaxed 2 of the proposed structures.", "known_errors": ["Against 9 binding energies of H, O and small molecules on Ru, Rh and Ir, derived from measurements, the mean absolute error was 0.33 eV (29% of the mean size) in rev-vdW-DF2, 0.49 (43%) in r²SCAN+rVV10, 0.33 (29%) in optB88-vdW and 0.29 (25%) in RPBE. In rev-vdW-DF2, all of them were too strong. RPBE's error is mostly that of NH₃ and two alkanes, which it binds too weakly or not at all. In rev-vdW-DF2, 7 differences between them of over 0.2 eV (0.61 on average) were 25% off, and 100% had the right sign. So rev-vdW-DF2 missed our pass mark (0.2 eV and 25%, with differences under 50% off and 85% right in sign). Trends between faces are barely tested. No measured case had a halogen, a precursor or a large ligand, or was on Mo or a compound.", "A random 75 early fragments were searched again, about three times as hard and from another seed. In rev-vdW-DF2 that found a state over 0.1 eV lower (3% of a mean formation energy) in 6 of them, by at most 0.8 eV. The larger ones among them had had about 50 to 65 starts on PET-MAD, where later ones have 112."], "first_starts_that_became_something_else_on_PET-MAD": {"cyclo[CCHCH]*": 27}, "formation_energy_eV": {"reaction": "3 CH4(g) → CHCHC* + 5 H2(g)", "rev-vdW-DF2": 5.18, "r²SCAN+rVV10": 5.51, "optB88-vdW": 5.09, "RPBE": 6.14, "range": "1.05 eV, 19% of their mean size (0.42 eV without RPBE)", "signs": "agree"}, "in_rev-vdW-DF2": {"bonded": "C to 1 N and 3 Ti; C to 1 Ti", "bonds_to_the_slab_Å": {"C1–N(s)": [1.4], "C1–Ti(s)": [2.08, 2.6, 2.6], "C4–Ti(s)": [2.12]}, "own_bonds_Å": {"C1–C2": 1.44, "C2–H3": 1.1, "C2–C4": 1.38, "C4–H5": 1.1}, "bader_charge_e": -0.65, "bader_charges_e": {"C1": -0.17, "C2": -0.08, "H3": 0.01, "C4": -0.41, "H5": -0.01}, "work_function_eV": {"clean": 3.17, "with_it": 3.61}, "d_band_centre_of_the_bonded_atoms_when_clean_eV": 0.79, "largest_move_of_a_slab_atom_Å": 0.26, "wavenumbers_cm-1": "93 191 249 417 421 622 662 767 920 1033 1169 1263 1382 2969 3000", "poses_and_their_eV_above_it_on_the_structures_mesh": [["C to 1 N and 3 Ti; C to 1 Ti", 0.0], ["C to 1 N and 2 Ti (×2); C to 1 Ti", 0.45]], "structure_Å": "C1 0.00 0.00 1.21; C2 -0.16 0.89 2.33; H3 -0.06 0.44 3.33; C4 -0.43 2.22 2.11; H5 -0.54 2.86 3.00; Ti(s) 2.04 0.91 -0.11; Ti(s) -2.24 0.06 -0.11; Ti(s) 0.32 -1.64 -0.04; N(s) -0.11 0.57 -0.07; Ti(s) -0.55 2.75 0.05"}, "run_times": ["a search for a fragment's poses with the learned potential PET-MAD (101 atoms): 669 s on 16 vCPUs (Intel Xeon).", "relaxations with a learned potential, and not DFT (101 atoms): 18 s on one shared H100.", "rev-vdW-DF2 relaxation of a slab, 3 runs (96 to 101 atoms): 72 to 157 s each on 16 vCPUs (Intel Xeon).", "rev-vdW-DF2 single point on a slab, with a search for lower electronic states, 3 runs (96 to 101 atoms): 50 to 642 s each on 16 vCPUs (AMD EPYC, Intel Xeon).", "r²SCAN+rVV10 single point on a slab, with a search for lower electronic states, 2 runs (96 to 101 atoms): 131 to 295 s each on 16 vCPUs (AMD EPYC, Intel Xeon).", "optB88-vdW single point on a slab, with a search for lower electronic states, 2 runs (96 to 101 atoms): 47 to 105 s each on 16 vCPUs (AMD EPYC, Intel Xeon).", "RPBE single point on a slab, with a search for lower electronic states, 2 runs (96 to 101 atoms): 47 to 79 s each on 16 vCPUs (Intel Xeon).", "rev-vdW-DF2 force constants of an adsorbate by finite differences in the DFT code (101 atoms): 435 s on 16 vCPUs (AMD EPYC)."]}